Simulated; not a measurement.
{"formula": "Sr8Mg3FeMo4O24", "space_group": "C2/m", "property": "band gap and magnetic moments under pressure", "method": {"name": "r²SCAN+U (U = 2.5 eV on Fe and 2.7 eV on Mo), from cells of slightly less and more volume with the shape and atoms relaxed, at 0 K", "program": "dft", "known_error": "In our tests of r²SCAN on nine mostly stiff crystals without moments, the gap's dE/d ln V was on average 1.0 eV from the measured one and its dE/dP 7 meV per GPa, though a soft crystal's error per GPa can be many times that, and those tests say nothing of a magnet's slopes."}, "notes": ["The remaining notes are on the crystal's structure and ground state.", "The crystal's structure is within 0.1 Å of space group I4/m.", "In our tests on oxides, the gap in r²SCAN with a U missed measured ones by 0.5 eV on average, and was about as often too wide as too narrow.", "r²SCAN+U can choose the wrong magnetic order, or give one to a crystal that really has none.", "With a U, an order of the d orbitals can distort a crystal far more than it really does."], "caution": "Some of these results are doubtful; see the notes after them.", "values": {"gap_slope_with_pressure_meV_per_GPa": null, "gap_slope_with_log_volume_eV": null, "least_direct_gap_slope_with_log_volume_eV": null, "log_moment_slope_with_log_volume": null, "hydrostatic_bulk_modulus_GPa": null}, "structure": {"cell": {"a": 11.112, "b": 15.984, "c": 7.847, "beta": 134.85}, "sites": [["Sr", "8j", 0.2486, 0.126, 0.4982], ["Sr", "8j", 0.2488, 0.1258, 0.9978], ["Mg", "2a", 0, 0, 0], ["Mg", "4h", 0, 0.2503, 0.5], ["Fe", "2b", 0, 0.5, 0], ["Mo", "2c", 0, 0, 0.5], ["Mo", "2d", 0, 0.5, 0.5], ["Mo", "4g", 0, 0.2496, 0], ["O", "4g", 0, 0.1291, 0], ["O", "4g", 0, 0.369, 0], ["O", "4h", 0, 0.121, 0.5], ["O", "4h", 0, 0.3803, 0.5], ["O", "4i", 0.0404, 0, 0.7808], ["O", "4i", 0.2387, 0, 0.6967], ["O", "4i", 0.2605, 0, 0.2998], ["O", "4i", 0.46, 0, 0.2182], ["O", "8j", 0.0344, 0.2501, 0.2753], ["O", "8j", 0.2412, 0.2486, 0.2066]], "relaxed_in": "r²SCAN+U (U = 2.5 eV on Fe and 2.7 eV on Mo)", "starting_structure": "a calculated one from the Materials Project"}, "ground_state": {"method": "r²SCAN+U", "program": "dft", "energy_above_hull_meV_per_atom": 3, "band_gap_eV": 0.81, "magnetic_order": "antiferromagnetic"}, "notes_on_the_results": {"notes": ["Under pressure the cell's shape doesn't follow smoothly, so the numbers that follow may be far off, and don't count as results. With 2% less and more volume (steps of 0.02 in ln V), and the shape and atoms relaxed, in the same magnetic order, the pressure changes by +3.00 and −2.73 GPa, which is a bulk modulus of 143 GPa. Each 1% of volume changes a by 0.35%, b by 0.30% and c by 0.30%, and the angles too. The r²SCAN+U gap changes by −69 meV when squeezed and by +73 meV when stretched, so dE/d ln V is 3.55 eV and dE/dP is −24.8 meV per GPa. The least direct gap is given no slope, since the cell folds the bands of a smaller one. The integral of the spin density's size, which is 0.11 μB per atom, changes by +1.16% when squeezed and by −1.04% when stretched, so d ln m/d ln V is −0.55.", "Its elastic constants didn't settle whether the structure is mechanically stable, and these results are for it with its symmetry kept.", "The remaining notes are on the crystal's structure and ground state.", "The crystal's relaxation began in space group I4/m with 40 atoms in the primitive cell, and didn't keep that symmetry."]}, "run_times": {"this_property": ["r²SCAN+U relaxation in a fixed cell, 9 runs (80 atoms, 45 k-points, spin-polarised): from 7.5 min (4 steps) to 53 min (18 steps) on 16 vCPUs (AMD EPYC), summing to 2.8 h.", "r²SCAN+U single point with band energies, 3 runs (80 atoms, 45 k-points, bands at 48 k-points, spin-polarised): 4.0 to 5.2 min each on 16 vCPUs (AMD EPYC), summing to 14 min.", "Together these used 49 vCPU-hours."]}}